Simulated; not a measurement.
{"material": "amorphous Fe₇₃Ni₁₄P₁₃", "nominal_atomic_percent": {"Fe": 73.0, "Ni": 14.0, "P": 13.0}, "how_its_cells_were_made": "The learned potential PET-OMat-S 1.0 cooled 4 melts of about 100 atoms (starting temperature 1500 to 1800 K) at 17 to 19 K/ps, with its pressure corrected to DFT's, to 45% of their starting temperature, and then to 300 K in a few ps. VASP, in r²SCAN at one k-point, with collinear spin from a ferromagnetic start, then relaxed each glass's atoms and volume at 0 K. So fast a quench leaves more disorder than a real glass has, and the composition may really crystallise or unmix.", "cell": "Number 4 of 4. One cell's values scatter about the glass's.", "atoms_in_the_cell": {"Fe": 75, "Ni": 14, "P": 14}, "structure": {"method": "A learned potential's quench, relaxed in r²SCAN by VASP.", "cubic_cell_side_angstrom": 10.686, "positions_angstrom": {"Fe": [[0.47, 1.82, 2.17], [2.71, 2.92, 2.29], [2.32, 0.21, 2.15], [6.91, 0.11, 6.69], [7.06, 5.72, 3.21], [9.18, 3.59, 1.87], [5.75, 0.86, 10.58], [8.78, 6.5, 5.1], [4.08, 7.95, 5.46], [0.05, 9.65, 6.19], [4.83, 1.18, 2.63], [3.02, 1.58, 0.26], [1.95, 1.3, 8.84], [4.7, 3.59, 6.35], [6.39, 9.94, 2.04], [0.6, 5.85, 4.8], [7.19, 2.75, 10.09], [5.51, 4.77, 10.36], [4.37, 2.76, 9.16], [8.42, 1.99, 8.12], [1.83, 8.86, 3.85], [4.89, 5.45, 4.61], [4.23, 10.62, 8.84], [3.67, 5.09, 8.47], [2.11, 3.54, 6.8], [5.17, 6.14, 6.91], [0.79, 5.29, 9.33], [5.27, 7.65, 3.16], [5.01, 8.75, 10.21], [2.95, 6.65, 3.67], [0.84, 4.56, 2.56], [7.66, 6.87, 7.39], [0.53, 9.42, 1.73], [6.52, 4.19, 8.03], [4.49, 4.77, 2.36], [0.62, 2.96, 4.42], [3.04, 8.39, 1.58], [7.58, 8.18, 9.89], [3.62, 7.99, 7.98], [9.16, 0.69, 6.07], [3.12, 4.34, 0.28], [9.11, 4.2, 4.47], [9.26, 4.91, 7.25], [7.86, 8.35, 3.37], [0.83, 7.04, 2.45], [9.19, 4.22, 9.73], [10.3, 8.16, 4.21], [8.71, 9.36, 8.05], [4.89, 6.71, 0.99], [5.95, 9.48, 4.81], [9.58, 6.9, 9.32], [6.69, 3.23, 3.72], [1.84, 9.87, 7.84], [7.03, 4.91, 5.72], [3.5, 1.43, 7.03], [1.7, 7.87, 6.07], [9.33, 7.92, 1.23], [5.05, 2.83, 0.97], [0.97, 1.34, 6.47], [6.49, 7.22, 5.23], [7.2, 0.59, 4.04], [5.16, 1.27, 5.22], [2.64, 1.59, 4.36], [0.6, 0.29, 4.07], [8.21, 8.9, 5.76], [0.71, 3.36, 0.31], [9.11, 1.93, 3.71], [8.02, 5.75, 0.73], [10.3, 9.25, 9.97], [2.35, 9.49, 10.23], [9.12, 0.01, 1.89], [0.98, 7.43, 0.15], [4.0, 9.88, 3.58], [6.01, 8.61, 7.46], [7.45, 2.55, 5.95]], "Ni": [[8.37, 0.27, 10.26], [0.59, 0.61, 0.1], [3.13, 6.85, 10.0], [2.63, 4.26, 4.44], [5.56, 6.73, 9.1], [2.94, 5.82, 6.18], [5.96, 1.82, 7.85], [0.09, 2.93, 8.36], [9.42, 6.04, 2.87], [7.29, 1.68, 1.72], [10.34, 0.45, 8.41], [2.53, 10.22, 5.63], [10.0, 7.47, 6.89], [1.23, 7.67, 8.5]], "P": [[4.19, 10.33, 1.0], [6.94, 7.65, 1.39], [9.64, 2.02, 10.26], [6.88, 4.03, 1.54], [10.26, 5.58, 0.73], [9.21, 10.17, 4.12], [2.15, 3.45, 9.18], [4.41, 3.08, 4.0], [4.48, 10.05, 6.52], [2.66, 6.11, 1.45], [9.87, 2.86, 6.29], [7.53, 5.71, 9.32], [0.9, 5.9, 7.16], [6.71, 10.25, 9.0]]}}, "density": {"method": "The volume that VASP's r²SCAN gave after the learned potential's quench.", "known_error": "Against 31 measured amorphous metals it was 3% high on average, and its root-mean-square error in a change was 9%.", "g_per_cm3": 7.41}}